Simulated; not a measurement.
{"material": "amorphous Tm₀.₈Al₀.₂O₁.₀₉N₀.₂₇ on GaN", "family": "amorphous insulators on GaN and silicon carbide", "design": {"channel": "GaN", "host": "Tm", "guest": "Al", "share": 0.2, "nitrogen": 0.2}, "what": "one cell of amorphous Tm₀.₈Al₀.₂O₁.₀₉N₀.₂₇", "formula": "Al9Tm35N12O48", "method": "Quenched from the melt with the learned potential PET-MAD, which also gave the vibrations, and relaxed with its cell in r²SCAN (our DFT code). The gap with vibrations is from one snapshot, so its difference from the gap at rest is noisy. A gap is at Γ. It passes over one filled level for every 20 anions, and up to as many empty ones that are spread over fewer than ten atoms. The optical permittivity is from r²SCAN in VASP.", "check_against_measurements": {"summary": "Barriers for holes were compared with 18 photoemission values from three groups, mostly of simple oxides on GaN. A change of insulator within one group's values was 0.63 eV off, against 1.03 eV for predicting no change, but among the metal oxides alone it was hardly better than predicting no change. Barriers for electrons failed the same check (1.6 eV off, no better than no change), and oxynitrides, the interface's own dipole and the other properties are unchecked.", "properties": {"barrier for holes": {"bar": "missed, with an error in a change of 0.63 eV, where 0.5 was allowed and predicting no change gives 1.03", "least_change_taken_as_resolved": "0.65 eV"}}, "failed": {"barrier for electrons": "an error in a change of 1.63 eV, against a bar of 0.50 and 1.60 for predicting no change"}}, "known_limit": "Against 12 measured cases on GaN and SiC, ten of this method's conduction edges were within about 0.8 eV, as often high as low. MgO's was about 3 eV too low, and that of an oxide of Al and Ti 1.5 eV too high. So a change in the barrier for electrons between insulators was no better than predicting none. Where our DFT code holds a lanthanide's 4f shell in the core, it uses pslibrary's PAW files with an added f projector. That projector was set by agreement with VASP, so a repeat in VASP isn't wholly independent.", "caveats": ["The learned potential treated Tm as Lu. DFT has Tm with its 4f shell in the core, so the edges leave out any 4f levels.", "By our own rule, a cell is partly crystallised if its cations' strongest Bragg peak is over half a perfect crystal's. Glassy ones have 0.15 to 0.4 of it, and some lie between.", "The hybrid's gaps of these glasses can miss those of real films by about 2 eV either way. Silica's is 9.9 eV against a measured 8.9 (Afanas'ev and Stesmans, 2000), and MgO's barriers on GaN are 2.3 eV for holes and 0.1 for electrons, against a measured 1.2 and 2.8 (Supardan and colleagues, 2019)."], "quench_ps": 14.1, "partly_crystallised": false, "density_g_cm3": 8.053, "optical_permittivity_zz": 4.023, "gap_ev": {"r2scan": 2.95, "hse06": 3.761, "dielectric_dependent_pbe0": 4.474, "dielectric_dependent_pbe0_with_vibrations": 4.361}, "cations": {"Al": {"anions_around": 4.111, "median_bond_angstrom": 1.797}, "Tm": {"anions_around": 6.114, "median_bond_angstrom": 2.269}}, "largest_force_left_ev_angstrom": 0.041, "structure_from_learned_potential": {"lattice_angstrom": [[11.332, 0.0, 0.0], [0.0, 11.332, 0.0], [0.0, 0.0, 11.332]], "sites_fractional": [["O", 0.492, 0.8706, 0.6717], ["Tm", 0.8739, 0.8746, 0.2748], ["Tm", 0.5368, 0.4576, 0.7484], ["Tm", 0.4904, 0.1682, 0.8759], ["O", 0.4578, 0.0036, 0.9577], ["O", 0.9004, 0.5779, 0.6052], ["Tm", 0.215, 0.1115, 0.6061], ["Tm", 0.8935, 0.0458, 0.0151], ["Al", 0.8018, 0.3453, 0.4283], ["Tm", 0.1319, 0.2289, 0.0591], ["O", 0.0337, 0.0976, 0.6407], ["N", 0.9697, 0.168, 0.1695], ["Tm", 0.179, 0.8123, 0.4324], ["Tm", 0.7941, 0.7378, 0.0454], ["O", 0.2469, 0.8441, 0.7841], ["O", 0.8236, 0.2582, 0.7158], ["O", 0.1163, 0.0585, 0.9789], ["O", 0.926, 0.4375, 0.7955], ["Tm", 0.4019, 0.5779, 0.5107], ["O", 0.5444, 0.3999, 0.3515], ["Tm", 0.2801, 0.9845, 0.9105], ["Al", 0.713, 0.1862, 0.6389], ["O", 0.7617, 0.2431, 0.3075], ["O", 0.5127, 0.8354, 0.1862], ["N", 0.7143, 0.0264, 0.6129], ["Tm", 0.5029, 0.0554, 0.6013], ["O", 0.9328, 0.2105, 0.9307], ["Tm", 0.9016, 0.3756, 0.1947], ["O", 0.2777, 0.9423, 0.5361], ["Tm", 0.6383, 0.8112, 0.5428], ["N", 0.9505, 0.8682, 0.0872], ["O", 0.4146, 0.6898, 0.9388], ["Tm", 0.7646, 0.2847, 0.9036], ["N", 0.2154, 0.8382, 0.0266], ["Tm", 0.8795, 0.6331, 0.4195], ["N", 0.5199, 0.1504, 0.2], ["O", 0.3204, 0.7803, 0.3117], ["Tm", 0.5599, 0.7458, 0.8436], ["O", 0.9208, 0.6707, 0.924], ["Tm", 0.0498, 0.8151, 0.9116], ["N", 0.537, 0.4952, 0.1291], ["Tm", 0.0335, 0.5112, 0.9301], ["Tm", 0.3529, 0.2113, 0.2844], ["O", 0.064, 0.6435, 0.4139], ["Tm", 0.6316, 0.5755, 0.2859], ["O", 0.7, 0.1065, 0.9304], ["Al", 0.4733, 0.8123, 0.337], ["O", 0.1861, 0.2971, 0.6804], ["O", 0.6752, 0.8603, 0.96], ["Al", 0.5368, 0.3241, 0.4842], ["O", 0.1147, 0.637, 0.8099], ["N", 0.7494, 0.0072, 0.2057], ["Tm", 0.0737, 0.6602, 0.6222], ["N", 0.5419, 0.6857, 0.4194], ["O", 0.5685, 0.3585, 0.9162], ["O", 0.0601, 0.3406, 0.3258], ["O", 0.2772, 0.3404, 0.1636], ["O", 0.4785, 0.6287, 0.703], ["O", 0.534, 0.9336, 0.4264], ["Tm", 0.6145, 0.3212, 0.1919], ["O", 0.9255, 0.352, 0.5312], ["O", 0.8142, 0.8177, 0.4567], ["O", 0.2604, 0.6752, 0.5929], ["O", 0.913, 0.943, 0.8438], ["O", 0.2635, 0.4749, 0.4171], ["Tm", 0.3784, 0.4435, 0.0343], ["Tm", 0.0763, 0.1368, 0.3344], ["Tm", 0.7382, 0.9544, 0.8023], ["Tm", 0.6184, 0.0822, 0.347], ["N", 0.7593, 0.3844, 0.0669], ["O", 0.0715, 0.9247, 0.3271], ["Al", 0.8546, 0.4195, 0.655], ["Tm", 0.1231, 0.9451, 0.1435], ["O", 0.5743, 0.2036, 0.7097], ["Al", 0.2554, 0.3334, 0.8181], ["O", 0.4627, 0.4115, 0.5843], ["Al", 0.6421, 0.4838, 0.0074], ["O", 0.4794, 0.1805, 0.4553], ["O", 0.2153, 0.1098, 0.2067], ["O", 0.6878, 0.2846, 0.5182], ["Al", 0.8457, 0.1225, 0.2581], ["Tm", 0.1773, 0.4871, 0.2446], ["O", 0.2183, 0.2048, 0.4435], ["Tm", 0.8037, 0.6219, 0.7773], ["N", 0.3554, 0.0646, 0.7302], ["Tm", 0.5871, 0.981, 0.0893], ["O", 0.7862, 0.7052, 0.2336], ["O", 0.9017, 0.0669, 0.3955], ["O", 0.125, 0.3463, 0.9004], ["O", 0.7135, 0.4709, 0.6938], ["Tm", 0.3512, 0.7404, 0.1088], ["O", 0.2689, 0.5732, 0.1081], ["O", 0.3264, 0.2426, 0.9249], ["O", 0.0391, 0.8305, 0.5845], ["Tm", 0.0079, 0.2411, 0.7673], ["Tm", 0.304, 0.6526, 0.7929], ["Al", 0.3369, 0.9012, 0.6742], ["N", 0.7985, 0.4778, 0.3412], ["N", 0.6739, 0.609, 0.9154], ["O", 0.3405, 0.4622, 0.8309], ["Tm", 0.9122, 0.9685, 0.5593], ["O", 0.0374, 0.4642, 0.1114], ["O", 0.7173, 0.7787, 0.7195], ["Tm", 0.1343, 0.3683, 0.4938]]}, "structure_after_r2scan": {"lattice_angstrom": [[11.434, -0.094, -0.349], [-0.094, 11.207, -0.054], [-0.349, -0.054, 11.423]], "sites_fractional": [["O", 0.5104, 0.8869, 0.6853], ["Tm", 0.8791, 0.8739, 0.2807], ["Tm", 0.5374, 0.4647, 0.751], ["Tm", 0.4973, 0.1646, 0.8691], ["O", 0.4578, 0.0032, 0.9583], ["O", 0.8776, 0.5815, 0.6062], ["Tm", 0.2138, 0.1094, 0.607], ["Tm", 0.8799, 0.0509, 0.0141], ["Al", 0.8027, 0.3492, 0.4261], ["Tm", 0.1151, 0.2346, 0.0636], ["O", 0.0392, 0.094, 0.6512], ["N", 0.9609, 0.1647, 0.1738], ["Tm", 0.1783, 0.8045, 0.4408], ["Tm", 0.7939, 0.7352, 0.0471], ["O", 0.2726, 0.8468, 0.7862], ["O", 0.8372, 0.2528, 0.7087], ["O", 0.1119, 0.062, 0.9776], ["O", 0.9515, 0.4409, 0.7871], ["Tm", 0.3989, 0.5849, 0.5119], ["O", 0.537, 0.3984, 0.3415], ["Tm", 0.2784, 0.9917, 0.9146], ["Al", 0.7186, 0.1873, 0.6307], ["O", 0.7657, 0.2383, 0.3122], ["O", 0.5, 0.8254, 0.1911], ["N", 0.7158, 0.0266, 0.5968], ["Tm", 0.5006, 0.0621, 0.592], ["O", 0.9334, 0.2205, 0.9372], ["Tm", 0.8978, 0.3699, 0.1923], ["O", 0.2912, 0.9369, 0.5427], ["Tm", 0.6455, 0.8171, 0.5434], ["N", 0.9455, 0.8711, 0.0871], ["O", 0.4149, 0.6925, 0.9402], ["Tm", 0.763, 0.2948, 0.8894], ["N", 0.2108, 0.8426, 0.0258], ["Tm", 0.8687, 0.6297, 0.4174], ["N", 0.5194, 0.1465, 0.2042], ["O", 0.3141, 0.7619, 0.3203], ["Tm", 0.5557, 0.7502, 0.8458], ["O", 0.9223, 0.6627, 0.9357], ["Tm", 0.0359, 0.8215, 0.9154], ["N", 0.5316, 0.493, 0.1208], ["Tm", 0.0566, 0.5161, 0.9356], ["Tm", 0.3594, 0.2152, 0.286], ["O", 0.0519, 0.6387, 0.4239], ["Tm", 0.6202, 0.5793, 0.2809], ["O", 0.7023, 0.1124, 0.9229], ["Al", 0.4655, 0.8071, 0.3406], ["O", 0.1853, 0.2952, 0.6803], ["O", 0.6776, 0.8655, 0.9631], ["Al", 0.5417, 0.3335, 0.4783], ["O", 0.1107, 0.6547, 0.8132], ["N", 0.7451, 0.0008, 0.2144], ["Tm", 0.0584, 0.6616, 0.627], ["N", 0.5423, 0.6855, 0.4231], ["O", 0.5645, 0.3576, 0.9087], ["O", 0.0644, 0.3447, 0.3251], ["O", 0.2795, 0.3407, 0.1624], ["O", 0.4689, 0.636, 0.7016], ["O", 0.527, 0.9341, 0.4257], ["Tm", 0.6177, 0.3197, 0.1922], ["O", 0.9277, 0.3633, 0.528], ["O", 0.8145, 0.8171, 0.458], ["O", 0.2419, 0.6546, 0.5939], ["O", 0.9018, 0.9471, 0.8394], ["O", 0.2703, 0.4737, 0.4076], ["Tm", 0.3717, 0.4313, 0.0243], ["Tm", 0.0804, 0.1375, 0.3363], ["Tm", 0.7253, 0.9591, 0.7948], ["Tm", 0.6233, 0.08, 0.3534], ["N", 0.754, 0.3828, 0.0628], ["O", 0.0785, 0.9221, 0.3279], ["Al", 0.8593, 0.4183, 0.6566], ["Tm", 0.123, 0.9479, 0.1456], ["O", 0.5896, 0.1991, 0.7077], ["Al", 0.2609, 0.3277, 0.8161], ["O", 0.4744, 0.421, 0.5776], ["Al", 0.6352, 0.481, 0.005], ["O", 0.4838, 0.1874, 0.4505], ["O", 0.2103, 0.1157, 0.211], ["O", 0.6919, 0.2949, 0.5166], ["Al", 0.8452, 0.1178, 0.2642], ["Tm", 0.1819, 0.4806, 0.2351], ["O", 0.2219, 0.2092, 0.45], ["Tm", 0.8025, 0.618, 0.785], ["N", 0.3639, 0.0767, 0.7304], ["Tm", 0.5797, 0.9705, 0.0983], ["O", 0.7854, 0.705, 0.2333], ["O", 0.9123, 0.0617, 0.3985], ["O", 0.14, 0.345, 0.9037], ["O", 0.7222, 0.4491, 0.7218], ["Tm", 0.3418, 0.7301, 0.1003], ["O", 0.2431, 0.563, 0.074], ["O", 0.3392, 0.2423, 0.9234], ["O", 0.0457, 0.8363, 0.5849], ["Tm", 0.0145, 0.238, 0.7762], ["Tm", 0.2987, 0.6532, 0.7898], ["Al", 0.3552, 0.9134, 0.6858], ["N", 0.7841, 0.4739, 0.3301], ["N", 0.6665, 0.6055, 0.9103], ["O", 0.3426, 0.4614, 0.8238], ["Tm", 0.9138, 0.9705, 0.5661], ["O", 0.0394, 0.4339, 0.1039], ["O", 0.7177, 0.7759, 0.722], ["Tm", 0.1427, 0.3787, 0.4932]]}, "run_times": ["r²SCAN and HSE06 on the channel's crystal in our DFT code (4 atoms): 11 s on 16 vCPUs (Intel Xeon).", "melt, quench and vibrations of the glass with PET-MAD, 6 runs (104 atoms): 1,090 to 2,278 s each on 4 vCPUs (AMD EPYC, Intel Xeon).", "r²SCAN relaxation of the glass in our DFT code, 6 runs (104 atoms): 208 to 635 s each on 16 vCPUs (Intel Xeon).", "levels of the glass in our DFT code, once with HSE06 and twice with dielectric-dependent PBE0, 6 runs (104 atoms): 321 to 782 s each on 16 vCPUs (Intel Xeon).", "melt and quench of the insulator on the channel with PET-MAD, 10 runs (285 atoms): 879 to 3,126 s each on 16 vCPUs (AMD EPYC, Intel Xeon).", "r²SCAN relaxation of the stack in our DFT code, 10 runs (375 atoms): 431 to 1,145 s each on 16 vCPUs (Intel Xeon)."]}